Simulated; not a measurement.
{"formula": "NaLiSe", "space_group": "Pnma", "property": "large polarons", "method": {"name": "r²SCAN, by Fröhlich's model and Feynman's solution of it, from the band masses, the Born charges and the vibrations at Γ", "program": "dft", "known_error": "In our tests on six simple semiconductors and halides, the electrons' coupling lay within 20% of the value that follows from measurements in five (listed by Devreese, arXiv:cond-mat/0004497) and was half of it in CuCl (whose measured phonon we took from memory), and holes, edges of d or f bands and compounds of Pb, Bi or Po weren't tested."}, "notes": ["Spin–orbit coupling is left out. Where an edge is made of the levels of Se, other than s levels, it can change that carrier's mass severalfold, and the other values change with the mass.", "Masses are in electron masses, at the polar phonons' energy from each band edge, and α is the Fröhlich coupling. The model leaves out short-range forces, which can trap a carrier whatever its α.", "The remaining notes are on the crystal's structure and ground state.", "The gap in r²SCAN is typically 20 to 30% too narrow, by our tests."], "structure": {"cell": {"a": 7.143, "b": 4.241, "c": 7.718}, "sites": [["Na", "4c", 0.0149, 0.25, 0.1833], ["Li", "4c", 0.1428, 0.25, 0.5715], ["Se", "4c", 0.2777, 0.25, 0.8926]], "relaxed_in": "r²SCAN", "starting_structure": "a calculated one from the Materials Project"}, "values": {"electron_frohlich_coupling": 1.42, "electron_polaron_binding_meV": 47, "electron_polaron_mass_m_e": 0.34, "hole_frohlich_coupling": 3.13, "hole_polaron_binding_meV": 107, "hole_polaron_mass_m_e": null, "mean_longitudinal_polar_phonon_meV": 33}, "ground_state": {"method": "r²SCAN", "program": "dft", "energy_above_hull_meV_per_atom": 0, "magnetic_order": "none"}, "notes_on_the_results": {"notes": ["ε∞ is 4.15 and ε₀ is 9.46, and 1/ε∞ − 1/ε₀, as a mean over directions, is 0.135. The longitudinal polar modes that screen most lie between 24 and 47 meV.", "Electrons, at Γ: the conductivity mass is 0.26, and α uses ⟨√m⟩² = 0.26. Summed over the polar modes, α is 1.42, and with a mean phonon of 33 meV the length √(ħ/2mω) is 21.2 Å. The polaron is bound by 47.4 meV, and its mass is 0.34.", "Holes, at Γ: the conductivity mass is 0.99, and α uses ⟨√m⟩² = 1.3. Summed over the polar modes, α is 3.13, and with a mean phonon of 33 meV the length √(ħ/2mω) is 9.6 Å. The polaron is bound by 107 meV, and its mass is 2.6. With the band's anisotropy, the coupling adds to the polaron's mass, to first order, as α = 4.54 would in a round band. By direction and band, the masses run from about 0.26 to 5.6 or more, so one mass stands for them only roughly. The band is no ellipsoid, and by a rough estimate its warping could change the polaron's mass by over a fifth. So the polaron's mass counts as no value.", "Each band within 0.12 eV of an edge is calculated out to 0.4 Å⁻¹ from it, and interpolated smoothly between the calculated directions. The conductivity mass is from the carriers' mean squared speed in those bands, by Boltzmann's weights. Their kT is set to two fifths of the phonons' energy, so that a parabolic band's current would be carried at that energy.", "For the coupling and the range of masses, a band is taken as a parabola in each direction, which understates α and the polaron's mass where it flattens further out. Where it doesn't reach the phonons' energy, the parabola is fitted where it comes nearest to that, and is rough. In the coupling, a split-off band counts by its Boltzmann factor at 300 K, or is left out if it's over 0.04 eV away and flat in some direction. A polaron's mass is the conductivity mass times the factor that Feynman's whole solution gives for the ellipsoid that best fits its band."]}, "run_times": {"this_property": ["r²SCAN DFPT Γ-point phonons, permittivity and Born charges with their ground state (12 atoms, 54 k-points, further k-points of its own for the field's response): 29 s on 16 vCPUs (AMD EPYC).", "r²SCAN single point with band energies (12 atoms, 54 k-points, bands at 56 k-points): 9 s on 4 vCPUs (AMD EPYC).", "Together these used 8.3 vCPU-minutes."]}}